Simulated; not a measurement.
{"formula": "RbF", "space_group": "Fm-3m", "property": "relaxed structure and ground state", "method": {"name": "optB86b-vdW", "program": "VASP 6.6.1", "in_general": "The crystal is relaxed with density functional theory in VASP, a plane-wave PAW code, using optB86b-vdW, a nonlocal van der Waals functional, with spin. DFT starts from a learned potential's guess (PET-MAD or PET-OMat) where that lies near the starting structure, and from the starting structure too where the guess goes far. A few collinear magnetic orders are tried wherever a moment survives, and the relaxation keeps the starting symmetry unless such an order lowers it. All this is at 0 K, for perfectly ordered crystals, without zero-point energy, spin–orbit coupling or a Hubbard U. VASP gives the energies, forces and stresses, and our own optimiser moves the atoms and the cell, with the stress corrected for the finite cutoff."}, "values": {"volume_Å3_per_atom": 22.37, "density_g_per_cm3": 3.88, "formation_energy_eV_per_atom": -2.818, "band_gap_eV": 5.69, "least_direct_gap_eV": 5.79, "magnetic_order": "none"}, "structure": {"cell": {"a": 5.635}, "sites": [["Rb", "4a", 0, 0, 0], ["F", "4b", 0.5, 0.5, 0.5]], "relaxed_in": "optB86b-vdW", "starting_structure": "a measured one from the Crystallography Open Database", "before_relaxation": {"space_group": "Fm-3m", "cell": {"a": 5.64}, "sites": [["Rb", "4a", 0, 0, 0], ["F", "4b", 0.5, 0.5, 0.5]]}}, "measured": ["Measured at an unlisted temperature: a = 5.640 Å (Wyckoff, Crystal Structures, volume 1, 1963; COD 9008708). The relaxed volume is 0.3% smaller."], "notes_on_the_results": {"notes": ["Relaxed RbF: space group Fm-3m, 2 atoms in the primitive cell, 22.37 Å³ per atom, 3.88 g/cm³", "Neighbours: Rb has 6 F at 2.82 Å [RbF₆ octahedron]. F has 6 Rb at 2.82 Å. The shortest Rb–Rb distance is 3.98 Å.", "Formation energy: −2.818 eV per atom, from bcc Rb (space group Im-3m) and F₂ molecules.", "Magnetism: no moments survive from a start with parallel spins.", "Band gap (optB86b-vdW): 5.69 eV, indirect, from X to Γ. The least direct gap is 5.79 eV, at Γ."]}, "run_times": {"this_calculation": ["VASP, optB86b-vdW single point, 2 runs (2 atoms): 12 s (5×5×5 k-mesh, spin-polarised, light settings) and 61 s (432 k-points) on 16 vCPUs (AMD EPYC).", "The learned potential PET-OMat, finite-difference Hessian to precondition DFT's relaxation (2 atoms): 9 s on 4 vCPUs (AMD EPYC).", "VASP, optB86b-vdW relaxation (2 atoms, 5×5×5 k-mesh, 3 steps): 24 s on 16 vCPUs (AMD EPYC).", "VASP, optB86b-vdW single point with band energies (2 atoms, 6×6×6 k-mesh, bands at 80 k-points): 16 s on 16 vCPUs (AMD EPYC).", "Together these used 31 vCPU-minutes."]}}